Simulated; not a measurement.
{"material": "RhGa on AlN(0001)", "family": "contacts to nitride semiconductors", "design": {"semiconductor": "AlN", "face": "(0001)", "contact": "RhGa"}, "name": "RhGa on AlN(0001)", "semiconductor": "AlN", "semiconductor_face": "(0001)", "contact": "RhGa", "contact_structure": "relaxed from COD 1540930", "contact_space_group": "Pm-3m", "spin": "none, so any magnetic order is left out", "terminating_element": null, "segregated_element": null, "method": "Periodic cells of alternating semiconductor and contact, each with two interfaces and its own orientation of the contact, which takes the strain. The learned potential PET-MAD chose each cell's endings and arrangement. Our DFT code then relaxed all but the semiconductor's middle in r²SCAN (PAW, 480 eV). A barrier joins r²SCAN's Fermi level to the bulk's HSE06 band edges through the electrostatic potential in that middle, with spin–orbit coupling in the valence edge. It is the named face's, and the interface energy is the mean of that face's and the opposite one's. The interface energy is against the bulk semiconductor and the strained contact, whose strain energy is the learned potential's, at the chemical potentials given, which are in the middle of any range that is left free, and against the pure element for any added atoms. That with no reservoir has each cell at the potentials that favour it least, of those that the two crystals allow. A relaxation has settled once its forces are under 0.12 eV/Å and the next step promises under 0.03 eV, or once they are under 0.35 eV/Å and two steps have gained under 0.03 eV.", "check_against_measurements": {"summary": "This method failed its comparison with measurements on such contacts. Against published electron barriers of 13 contacts on GaN and AlN, it was 1.16 eV off (root mean square), though studies of n-type and p-type layers differ by more than that among themselves. Within one study, the difference between two contacts was 1.00 eV off, which is worse than the 0.42 eV of predicting none. AlGaN₂, BN, most compounds and interface energies are unchecked. That comparison came before the search was made to favour stoichiometric faces, and a rerun of most of its cases was still worse than predicting none. The calculated gaps of GaN and AlN are 3.15 and 5.61 eV, against a measured 3.43 (Liu et al., MRS Proceedings) and 6.02 (Physical Review B 82, 075208, 2010). So these values are this method's, and aren't known to be a real contact's.", "properties": {}}, "notes": ["with one cell, the barrier is that of the arrangement found, and another search could give a different one", "on this polar face the barrier is rough, as the potential's slope in the semiconductor's middle is followed in a straight line to the face", "every interface is clean and at 0 K; the search lets the outer 3 to 4 Å of each crystal mix, which for a reactive metal can take up most or all of the contact, as that may be only 11 Å thick", "the search is short and can miss the lowest arrangement, and the barriers have no image lowering or band bending", "the k-mesh is shifted to leave out the zone's centre, so states at a band's very edge aren't sampled; a negative barrier means that the Fermi level lies in the band, and its size is rough", "VASP supplied the band edges' small steps from the k-mesh to the true extrema, and the spin–orbit shift", "in choosing the cells, any more or less N than a stoichiometric face has was priced at whichever end of the semiconductor's range of chemical potentials favours it least", "the search could add or remove outer atoms, so the element that meets the contact needn't be the one that usually ends this face"], "electron_barrier_eV": 1.95, "hole_barrier_eV": 3.66, "hse06_band_gap_eV": 5.61, "interface_energy_J_per_m2": 2.33, "interface_energy_with_no_reservoir_J_per_m2": 2.53, "values_are": "means over the cells", "cells_without_a_result": 0, "barrier_standard_error_eV": 0.27, "barrier_standard_error_is": "from the 0.27 eV by which such a contact's cells usually scatter", "chemical_potentials_against_the_elements_eV": {"Al": -1.63, "N": -1.63, "Rh": -0.73, "Ga": -0.73}, "cells": [{"contact_face": "(111)", "contact_strains_percent": [-3.2, -3.2], "area_angstrom2": 58.5, "formula": "Al63Ga29N63Rh27", "electron_barrier_eV": 1.95, "hole_barrier_eV": 3.66, "interface_energy_J_per_m2": 2.33, "rough_electron_barrier_at_the_opposite_face_eV": 3.61, "k_mesh": [4, 4, 1], "largest_force_eV_per_angstrom": 0.035, "relaxation_settled": true, "thickest_mixed_layer_angstrom": 0.0, "contact_atoms": 56, "contact_atoms_over_3.6_angstrom_from_the_semiconductors": 42, "structure_from_the_learned_potential": {"lattice_angstrom": [[-1.553, 8.069, 0.0], [-6.212, -5.38, 0.0], [1.285, -0.73, 36.321]], "species": ["Rh", "Rh", "Rh", "Rh", "Ga", "Ga", "Ga", "Ga", "Rh", "Rh", "Rh", "Rh", "Ga", "Ga", "Ga", "Ga", "Ga", "N", "N", "N", "N", "N", "N", "N", "Al", "Al", "Al", "Al", "Al", "Al", "Al", "N", "N", "N", "N", "N", "N", "N", "Al", "Al", "Al", "Al", "Al", "Al", "Al", "N", "N", "N", "N", "N", "N", "N", "Al", "Al", "Al", "Al", "Al", "Al", "Al", "N", "N", "N", "N", "N", "N", "N", "Al", "Al", "Al", "Al", "Al", "Al", "Al", "N", "N", "N", "N", "N", "N", "N", "Al", "Al", "Al", "Al", "Al", "Al", "Al", "N", "N", "N", "N", "N", "N", "N", "Al", "Al", "Al", "Al", "Al", "Al", "Al", "N", "N", "N", "N", "N", "N", "N", "Al", "Al", "Al", "Al", "Al", "Al", "Al", "N", "N", "N", "N", "N", "N", "N", "Al", "Al", "Al", "Al", "Al", "Al", "Al", "N", "N", "N", "N", "N", "N", "N", "Al", "Al", "Al", "Al", "Al", "Al", "Al", "Rh", "Rh", "Rh", "Ga", "Ga", "Ga", "Ga", "Rh", "Rh", "Rh", "Rh", "Ga", "Ga", "Ga", "Ga", "Rh", "Rh", "Rh", "Rh", "Ga", "Ga", "Ga", "Ga", "Rh", "Rh", "Rh", "Rh", "Ga", "Ga", "Ga", "Ga", "Rh", "Rh", "Rh", "Rh", "Ga", "Ga", "Ga", "Ga"], "cartesian_positions_angstrom": [[-3.696, 4.725, -15.326], [-6.004, -1.953, -15.27], [-2.944, 0.73, -15.238], [-6.728, 2.022, -15.178], [-4.437, -3.824, -14.413], [-2.296, 2.958, -14.342], [-1.316, -1.05, -14.283], [-5.192, 0.388, -13.666], [-3.625, -1.555, -13.622], [-1.372, 5.196, -13.518], [-0.635, 1.268, -13.47], [-4.826, 2.788, -12.623], [-2.749, 0.284, -12.227], [-3.449, 5.18, -12.172], [-7.27, 2.098, -12.137], [-4.775, -3.074, -12.059], [-1.261, 3.166, -12.022], [-4.669, 2.7, -10.348], [-3.06, 0.044, -10.31], [-7.732, 2.616, -10.248], [-3.162, 5.368, -10.235], [-4.695, -2.727, -10.188], [-6.219, -0.005, -10.142], [-1.539, 2.745, -10.184], [-4.676, -0.872, -9.724], [-3.132, 1.84, -9.713], [-1.549, -0.909, -9.667], [-6.155, 1.748, -9.643], [-4.68, 4.436, -9.637], [-6.239, -3.643, -9.632], [-1.539, 4.551, -9.604], [-3.115, 1.798, -7.803], [-4.63, -0.907, -7.794], [-1.552, -0.897, -7.778], [-4.663, 4.471, -7.756], [-6.226, -3.602, -7.757], [-6.194, 1.81, -7.742], [-1.574, 4.489, -7.723], [-6.196, -0.004, -7.205], [-3.106, 0.004, -7.183], [-4.662, -2.689, -7.179], [-1.566, 2.69, -7.171], [-7.759, 2.678, -7.16], [-3.119, 5.384, -7.153], [-4.652, 2.687, -7.149], [-4.662, -2.692, -5.279], [-6.206, -0.004, -5.288], [-3.104, 0.003, -5.282], [-4.653, 2.69, -5.261], [-0.001, -0.005, -5.268], [-1.557, 2.685, -5.274], [-3.113, 5.384, -5.264], [-6.214, -3.588, -4.681], [-1.55, 4.484, -4.688], [-4.659, -0.897, -4.686], [-6.21, 1.786, -4.683], [-1.556, -0.895, -4.676], [-3.104, 1.791, -4.674], [-4.662, 4.484, -4.675], [-6.212, -3.586, -2.781], [-1.553, 4.483, -2.781], [-4.659, -0.897, -2.781], [-6.212, 1.793, -2.781], [-1.553, -0.897, -2.781], [-3.106, 1.793, -2.781], [-4.659, 4.483, -2.781], [-4.659, -2.69, -2.193], [-6.212, 0.0, -2.193], [-3.106, 0.0, -2.193], [-4.659, 2.69, -2.193], [0.0, 0.0, -2.193], [-1.553, 2.69, -2.193], [-3.106, 5.38, -2.193], [-4.659, -2.69, -0.294], [-6.212, 0.0, -0.294], [-3.106, 0.0, -0.294], [-4.659, 2.69, -0.294], [0.0, 0.0, -0.294], [-1.553, 2.69, -0.294], [-3.106, 5.38, -0.294], [-6.212, -3.586, 0.294], [-1.553, 4.483, 0.294], [-4.659, -0.897, 0.294], [-6.212, 1.793, 0.294], [-1.553, -0.897, 0.294], [-3.106, 1.793, 0.294], [-4.659, 4.483, 0.294], [-6.212, -3.586, 2.193], [-1.553, 4.483, 2.193], [-4.659, -0.897, 2.193], [-6.212, 1.793, 2.193], [-1.553, -0.897, 2.193], [-3.106, 1.793, 2.193], [-4.659, 4.483, 2.193], [-4.659, -2.69, 2.781], [-6.212, 0.0, 2.781], [-3.106, 0.0, 2.781], [-4.659, 2.69, 2.781], [0.0, 0.0, 2.781], [-1.553, 2.69, 2.781], [-3.106, 5.38, 2.781], [-4.66, -2.69, 4.684], [-6.213, 0.002, 4.687], [-3.106, 0.007, 4.705], [-4.653, 2.686, 4.706], [-0.001, -0.002, 4.686], [-1.56, 2.686, 4.706], [-3.104, 5.382, 4.687], [-6.209, -3.592, 5.252], [-1.552, 4.487, 5.255], [-4.664, -0.897, 5.25], [-6.216, 1.794, 5.258], [-1.55, -0.898, 5.257], [-3.107, 1.793, 5.288], [-4.657, 4.489, 5.251], [-4.67, -0.899, 7.156], [-4.654, 4.497, 7.158], [-6.204, -3.597, 7.16], [-1.541, 4.489, 7.168], [-1.552, -0.904, 7.174], [-6.223, 1.802, 7.176], [-3.108, 1.792, 7.292], [-4.659, -2.688, 7.727], [-3.097, 5.372, 7.735], [-1.5, 2.711, 7.722], [-6.204, 0.011, 7.736], [-4.704, 2.73, 7.726], [-0.013, 0.001, 7.748], [-3.117, -0.059, 7.73], [-4.661, -2.689, 9.614], [-3.077, 5.35, 9.646], [-6.192, 0.034, 9.65], [-0.043, -0.005, 9.676], [-1.52, 2.682, 9.676], [-4.671, 2.73, 9.687], [-3.134, -0.028, 9.691], [-3.108, 1.793, 9.798], [-1.52, 4.481, 10.27], [-6.224, 1.816, 10.269], [-1.578, -0.933, 10.294], [-4.677, 4.528, 10.309], [-6.175, -3.573, 10.311], [-4.682, -0.939, 10.329], [-7.097, 3.054, 12.35], [-6.274, -0.872, 12.376], [-3.88, 5.807, 12.385], [-4.711, -2.729, 12.758], [-2.398, 3.956, 12.991], [-5.432, 1.339, 13.001], [-1.667, 0.032, 13.009], [-4.717, 3.555, 13.969], [-0.844, 2.224, 13.975], [-3.933, -0.463, 13.989], [-1.609, 6.25, 14.095], [-3.164, 1.774, 14.714], [-7.043, 3.126, 14.859], [-6.264, -0.926, 14.879], [-3.95, 5.803, 14.881], [-2.403, 3.988, 15.776], [-5.469, 1.327, 15.779], [-1.624, 0.001, 15.781], [-4.716, -2.711, 15.798], [-1.61, 6.258, 16.623], [-4.721, 3.56, 16.609], [-0.839, 2.22, 16.614], [-3.938, -0.466, 16.627], [-3.165, 1.777, 17.533], [-6.283, -0.916, 17.539], [-3.928, 5.805, 17.546], [-7.053, 3.113, 17.544], [-2.389, 4.012, 18.427], [-5.494, 1.321, 18.438], [-1.613, -0.019, 18.444], [-4.724, -2.707, 18.446], [-3.948, -0.453, 19.271], [-0.844, 2.214, 19.288], [-4.731, 3.548, 19.278], [-1.59, 6.265, 19.32], [-3.183, 1.747, 20.244], [-6.248, -0.918, 20.234], [-3.973, 5.836, 20.181], [-7.051, 3.128, 20.266]]}, "structure_relaxed_in_r2scan": {"lattice_angstrom": [[-1.553, 8.069, 0.0], [-6.212, -5.38, 0.0], [1.298, -0.733, 36.374]], "species": ["Rh", "Rh", "Rh", "Rh", "Ga", "Ga", "Ga", "Ga", "Rh", "Rh", "Rh", "Rh", "Ga", "Ga", "Ga", "Ga", "Ga", "N", "N", "N", "N", "N", "N", "N", "Al", "Al", "Al", "Al", "Al", "Al", "Al", "N", "N", "N", "N", "N", "N", "N", "Al", "Al", "Al", "Al", "Al", "Al", "Al", "N", "N", "N", "N", "N", "N", "N", "Al", "Al", "Al", "Al", "Al", "Al", "Al", "N", "N", "N", "N", "N", "N", "N", "Al", "Al", "Al", "Al", "Al", "Al", "Al", "N", "N", "N", "N", "N", "N", "N", "Al", "Al", "Al", "Al", "Al", "Al", "Al", "N", "N", "N", "N", "N", "N", "N", "Al", "Al", "Al", "Al", "Al", "Al", "Al", "N", "N", "N", "N", "N", "N", "N", "Al", "Al", "Al", "Al", "Al", "Al", "Al", "N", "N", "N", "N", "N", "N", "N", "Al", "Al", "Al", "Al", "Al", "Al", "Al", "N", "N", "N", "N", "N", "N", "N", "Al", "Al", "Al", "Al", "Al", "Al", "Al", "Rh", "Rh", "Rh", "Ga", "Ga", "Ga", "Ga", "Rh", "Rh", "Rh", "Rh", "Ga", "Ga", "Ga", "Ga", "Rh", "Rh", "Rh", "Rh", "Ga", "Ga", "Ga", "Ga", "Rh", "Rh", "Rh", "Rh", "Ga", "Ga", "Ga", "Ga", "Rh", "Rh", "Rh", "Rh", "Ga", "Ga", "Ga", "Ga"], "cartesian_positions_angstrom": [[-3.706, 4.722, -15.362], [-6.022, -1.976, -15.355], [-2.922, 0.731, -15.3], [-6.717, 2.024, -15.189], [-4.458, -3.789, -14.46], [-2.262, 2.97, -14.387], [-1.317, -1.057, -14.311], [-5.18, 0.442, -13.545], [-3.633, -1.534, -13.633], [-1.375, 5.197, -13.526], [-0.641, 1.271, -13.483], [-4.88, 2.905, -12.629], [-2.706, 0.231, -12.212], [-3.441, 5.166, -12.168], [-7.303, 2.163, -12.133], [-4.776, -3.006, -12.062], [-1.254, 3.163, -12.023], [-4.671, 2.707, -10.331], [-3.051, 0.05, -10.29], [-7.728, 2.616, -10.223], [-3.165, 5.371, -10.222], [-4.698, -2.721, -10.175], [-6.21, -0.005, -10.092], [-1.543, 2.747, -10.178], [-4.667, -0.87, -9.716], [-3.13, 1.844, -9.71], [-1.544, -0.909, -9.656], [-6.152, 1.753, -9.642], [-4.683, 4.442, -9.638], [-6.241, -3.637, -9.632], [-1.542, 4.552, -9.607], [-3.116, 1.799, -7.786], [-4.622, -0.91, -7.773], [-1.55, -0.897, -7.758], [-4.664, 4.472, -7.742], [-6.228, -3.6, -7.743], [-6.192, 1.815, -7.725], [-1.578, 4.49, -7.71], [-6.195, -0.003, -7.222], [-3.103, 0.005, -7.18], [-4.663, -2.691, -7.179], [-1.568, 2.692, -7.173], [-7.757, 2.679, -7.16], [-3.12, 5.383, -7.153], [-4.652, 2.689, -7.148], [-4.662, -2.692, -5.27], [-6.206, -0.004, -5.285], [-3.103, 0.005, -5.272], [-4.652, 2.69, -5.252], [-0.001, -0.004, -5.259], [-1.556, 2.686, -5.266], [-3.114, 5.385, -5.255], [-6.213, -3.588, -4.687], [-1.549, 4.486, -4.697], [-4.66, -0.895, -4.694], [-6.209, 1.785, -4.692], [-1.555, -0.894, -4.682], [-3.103, 1.792, -4.679], [-4.663, 4.484, -4.681], [-6.212, -3.586, -2.781], [-1.553, 4.483, -2.781], [-4.659, -0.897, -2.781], [-6.212, 1.793, -2.781], [-1.553, -0.897, -2.781], [-3.106, 1.793, -2.781], [-4.659, 4.483, -2.781], [-4.659, -2.69, -2.193], [-6.212, 0.0, -2.193], [-3.106, 0.0, -2.193], [-4.659, 2.69, -2.193], [0.0, 0.0, -2.193], [-1.553, 2.69, -2.193], [-3.106, 5.38, -2.193], [-4.659, -2.69, -0.294], [-6.212, 0.0, -0.294], [-3.106, 0.0, -0.294], [-4.659, 2.69, -0.294], [0.0, 0.0, -0.294], [-1.553, 2.69, -0.294], [-3.106, 5.38, -0.294], [-6.212, -3.586, 0.294], [-1.553, 4.483, 0.294], [-4.659, -0.897, 0.294], [-6.212, 1.793, 0.294], [-1.553, -0.897, 0.294], [-3.106, 1.793, 0.294], [-4.659, 4.483, 0.294], [-6.212, -3.586, 2.193], [-1.553, 4.483, 2.193], [-4.659, -0.897, 2.193], [-6.212, 1.793, 2.193], [-1.553, -0.897, 2.193], [-3.106, 1.793, 2.193], [-4.659, 4.483, 2.193], [-4.659, -2.69, 2.781], [-6.212, 0.0, 2.781], [-3.106, 0.0, 2.781], [-4.659, 2.69, 2.781], [0.0, 0.0, 2.781], [-1.553, 2.69, 2.781], [-3.106, 5.38, 2.781], [-4.659, -2.689, 4.68], [-6.213, 0.002, 4.682], [-3.107, 0.007, 4.696], [-4.655, 2.687, 4.696], [-0.001, -0.001, 4.682], [-1.56, 2.687, 4.696], [-3.105, 5.38, 4.683], [-6.21, -3.588, 5.259], [-1.551, 4.485, 5.263], [-4.663, -0.896, 5.261], [-6.215, 1.794, 5.264], [-1.554, -0.898, 5.263], [-3.108, 1.793, 5.292], [-4.658, 4.487, 5.26], [-4.67, -0.898, 7.159], [-4.656, 4.494, 7.157], [-6.206, -3.592, 7.155], [-1.54, 4.484, 7.166], [-1.561, -0.904, 7.164], [-6.219, 1.804, 7.168], [-3.109, 1.793, 7.257], [-4.66, -2.689, 7.752], [-3.097, 5.372, 7.753], [-1.508, 2.704, 7.748], [-6.207, 0.014, 7.76], [-4.697, 2.725, 7.753], [-0.016, 0.001, 7.756], [-3.118, -0.049, 7.755], [-4.66, -2.691, 9.626], [-3.064, 5.352, 9.641], [-6.197, 0.05, 9.656], [-0.051, -0.006, 9.646], [-1.526, 2.677, 9.68], [-4.668, 2.728, 9.691], [-3.136, -0.024, 9.694], [-3.11, 1.793, 9.874], [-1.511, 4.481, 10.293], [-6.242, 1.838, 10.302], [-1.572, -0.935, 10.311], [-4.663, 4.54, 10.342], [-6.17, -3.592, 10.348], [-4.695, -0.937, 10.354], [-7.088, 3.059, 12.398], [-6.278, -0.882, 12.385], [-3.872, 5.785, 12.403], [-4.704, -2.726, 12.811], [-2.385, 3.95, 13.027], [-5.431, 1.34, 13.029], [-1.661, 0.008, 13.027], [-4.702, 3.566, 13.973], [-0.83, 2.218, 13.97], [-3.94, -0.471, 13.977], [-1.602, 6.247, 14.093], [-3.158, 1.766, 14.703], [-7.031, 3.125, 14.905], [-6.254, -0.936, 14.908], [-3.955, 5.802, 14.913], [-2.393, 3.982, 15.767], [-5.452, 1.328, 15.77], [-1.621, 0.002, 15.765], [-4.711, -2.712, 15.835], [-1.602, 6.252, 16.628], [-4.707, 3.554, 16.624], [-0.839, 2.215, 16.63], [-3.929, -0.462, 16.636], [-3.157, 1.771, 17.543], [-6.279, -0.908, 17.558], [-3.91, 5.803, 17.563], [-7.047, 3.095, 17.561], [-2.38, 4.006, 18.441], [-5.484, 1.323, 18.462], [-1.602, -0.016, 18.455], [-4.717, -2.715, 18.451], [-3.94, -0.462, 19.274], [-0.836, 2.22, 19.292], [-4.717, 3.544, 19.288], [-1.581, 6.256, 19.343], [-3.172, 1.733, 20.269], [-6.233, -0.906, 20.277], [-3.968, 5.845, 20.221], [-7.038, 3.111, 20.28]]}}], "notes_on_the_results": {"notes": ["the search could add or remove atoms at the chemical potentials given, as if from a reservoir, and the interface energy includes what that gained; had the two crystals been their only source, with pure elements left over, the same cells would give 2.53 J/m², or less if those elements reacted in turn"]}, "run_times": ["structure search with the learned potential PET-MAD (182 atoms): 1,062 s on 16 vCPUs (AMD EPYC).", "r²SCAN relaxation in our DFT code (182 atoms): 186 s on 16 vCPUs (AMD EPYC).", "r²SCAN single point in our DFT code (182 atoms): 1,023 s on 16 vCPUs (AMD EPYC)."]}